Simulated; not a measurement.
{"formula": "Hg2CdS3", "space_group": "Cc", "property": "pair of antisites", "of": {"defect": "Cd and Hg on each other's sites", "charge": 0}, "method": {"name": "r²SCAN+rVV10 supercell, relaxed in a fixed cell", "program": "dft", "known_error": "It wasn't checked against measurement; in our tests larger cells changed it by up to 0.52 eV, and may change it by more where the two atoms aren't neighbours or leave their sites."}, "notes": ["Two nearby atoms of unlike elements, from among Cd and Hg, were exchanged in a supercell of 60 atoms that repeats every 11.8 Å, and all atoms were relaxed in the fixed cell.", "Only the neutral defect was calculated, though in a crystal with a gap a charged one may cost less.", "An element's sites are numbered in the order in which the structure lists them.", "The values leave out spin–orbit coupling."], "caution": "The crystal's structure or ground state is in some doubt; see the notes after the results.", "values": {"energy_to_exchange_two_nearby_atoms_eV": -0.01}, "structure": {"cell": {"a": 7.2, "b": 12.468, "c": 7.207, "beta": 109.52}, "sites": [["Hg", "4a", 0.0004, 0.0831, -0.0008], ["Hg", "4a", 0, 0.2507, 0.5], ["Cd", "4a", 0.4993, 0.0834, 0.4988], ["S", "4a", 0.3727, 0.4163, 0.1234], ["S", "4a", 0.3766, 0.0818, 0.1264], ["S", "4a", 0.3762, 0.249, 0.624]], "relaxed_in": "r²SCAN+rVV10", "starting_structure": "a calculated one from the Alexandria database"}, "ground_state": {"method": "r²SCAN+rVV10", "program": "dft", "energy_above_hull_meV_per_atom": 32, "magnetic_order": "none"}, "notes_on_the_results": {"notes": ["The cheapest pair is Cd–Hg2 (4.15 Å), whose exchange takes −0.01 eV. Since that is below zero, the crystal is lower with some atoms exchanged than in this order.", "The mean distance to the atoms that were nearest to each site goes from 2.53 to 2.55 Å with Hg on Cd's site (4 S) and from 2.55 to 2.53 Å with Cd on Hg2's site (4 S).", "The crystal's gap in r²SCAN+rVV10 is 0.33 eV, and the swap leaves no level deep in it, and no free electrons or holes.", "A learned potential (PET-OMat) gave DFT its first guesses, and found no other low minimum by pushing the atoms around this pair, leaving aside any in which it goes back. Also relaxed: Cd–Hg1 (4.15 Å), at the same energy; Cd–Hg1 (4.16 Å), at the same energy; Cd–Hg2 (4.16 Å), at the same energy.", "The remaining notes are on the crystal's structure and ground state.", "In r²SCAN+rVV10, a gap as narrow as this crystal's is often half the real one, or less."]}, "run_times": {"this_property": ["The learned potential PET-OMat, relaxations of a supercell with an antisite pair (60 atoms, 4 defect positions): 22 s on 16 vCPUs (Intel Xeon).", "r²SCAN+rVV10 relaxation in a fixed cell, 5 runs (60 atoms, 9 k-points): from 36 s (3 steps) to 41 s (4 steps) on 16 vCPUs (AMD EPYC), summing to 3.3 min.", "r²SCAN+rVV10 single point, 13 runs: from 16 s (12 atoms, 150 k-points) to 92 s (60 atoms, 30 k-points) on 16 vCPUs (AMD EPYC), summing to 15 min.", "r²SCAN+rVV10 single point (12 atoms, 45 k-points): 14 s on 4 vCPUs (AMD EPYC).", "Together these used 5.0 vCPU-hours.", "Its runs, timed or not, include those on the perfect crystal."]}}